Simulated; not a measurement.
{"film": "amorphous In–Zn oxide (In:Zn = 1:2)", "defect": "one added H", "method": "Plane-wave PAW DFT in VASP 6.6.1, with the potentials In_d, Ga_d_GW, Zn, O and H, at 450 eV, in a periodic amorphous cell of about 72 metal atoms, made self-consistent at the one k-point (¼, ¼, ¼). Each run begins with a rough one in PBEsol, which in a charged cell gives a BRMIX warning, as it starts from neutral atoms. Every run is a single point at a structure that r²SCAN relaxed in our DFT code, in a cell that a learned potential had quenched. A defect's structure is a minimum from a search about one site. It needn't be the lowest there, nor its charge the stable one. The cell has one defect for about 100 O, and a uniform background cancels any charge. Its O are matched to the perfect film's by the least movement, which also names any vacant site, and a distance from the defect is from the nearest of that site and its H. r²SCAN and LAK are meta-GGAs, and HSE06 is a screened hybrid. A quadrupole coupling, as NMR sees it, is C_Q = eQV_zz/h, where V_zz is the largest principal value in size of the electric field gradient at the nucleus, with the atoms at rest and no spin. η is that tensor's asymmetry, from 0 to 1, and near 1 the sign of C_Q means little. Q is 2.85783 for ²H, −25.58 for ¹⁷O, 772 for ¹¹⁵In, 107 for ⁷¹Ga and 122 for ⁶⁷Zn, in mb (Pyykkö, Mol. Phys. 116, 1328, 2018), the last good to 8%. The cores are frozen, so their polarisation is left out. The atoms described are any H, any hydroxyl's O, the nearest metal to any H on metal and, where electrons are trapped, the nearby metal or pair of metals whose spheres gain most s electrons in r²SCAN. Beside an H, those must also match the metals that hold the electrons in our DFT code. If that leaves no O or no metal, the most changed one is added, which is that within 4 Å whose 1s level the defect moves most, up or down. In, Ga and Zn count as bonded to O within 2.65, 2.35 and 2.5 Å, and to H within 2.45, 2.2 and 2.25, and H to O within 1.3.", "film's_making": "The film is modelled by 7 cubic, periodic and stoichiometric cells of 156 atoms, with no surface and no hydrogen of their own. A learned potential cooled each from a melt, at 10 K/ps from 1,900 to 700 K, at no pressure. 1 more of this film's cells was dropped for beginning to crystallise. r²SCAN relaxed the cells to zero pressure, though a cube keeps a shear stress of about 1 GPa, and aged them: it put a vacancy (neutral, and +2) or a proton at each O, or a hydride beside each metal atom, relaxed, undid that and relaxed again, and kept any form that was over 0.04 eV lower with no O–O or metal–metal bond. A wider search can still find lower ones. A sputtered or ALD film isn't made so, and its structure may differ.", "known_errors": "Against PySCF's r²SCAN with all electrons in 11 small molecules, the gradients at In, Ga and Zn were on average 10 to 12% too small with the usual potentials, and 2 to 4% with semicore ones, which free the next s and p shells. With either they were about 4% too small at O, and 3% too large at H. In four cells of amorphous InGaZnO₄, semicore potentials raised In's by 10%, Ga's by 9% and Zn's by 4%. No value here is corrected for that. In five defects' cells with the usual potentials, a cutoff of 600 eV or four k-points moved an element's in r²SCAN by under 1% on average. No larger cell was tried, and no second code has repeated a film.", "lab_check": "Against seven measured couplings of Zn, Ga and O in crystalline oxides and hydroxides, r²SCAN's median miss was 20%, which misses our bar of 15%, LAK's 20% and HSE06's 18%. r²SCAN's were 20 to 26% too small at three Ga, 43% at the one Zn, and up to 17% too large at three O. With semicore potentials, which we tried afterwards, its median miss was 18%. We found none at In or H, or in a film.", "series": "Quadrupole couplings: added H atoms in amorphous In–Zn oxide (In:Zn = 1:2)", "cell": {"name": "cell 7, site 108", "atoms_with_no_defect": "In24 Zn48 O84", "side_Å": 12.44, "film's_density_g/cm³": 6.17}, "charge": "−1", "hydrogen_is": "H on metal", "atoms_within_4_Å_of_the_defect_or_described_below,_by_their_numbers_in_this_cell,_xyz_in_Å": "H 156: 0.00 0.00 0.00; Zn 51: 0.01 0.02 -1.59; Zn 68: -1.85 -0.17 0.34; In 8: 1.99 0.39 0.76; O 82: 0.68 -0.30 2.31; O 88: 0.86 2.24 0.81; O 128: -1.78 -2.07 -0.15; O 142: -2.18 1.46 -0.81; O 137: 0.77 -1.94 -1.81; Zn 30: -0.40 1.24 2.70; O 87: 0.89 1.18 -2.85; O 148: -1.39 -0.55 -2.90; O 119: 3.10 0.20 -1.15; O 104: 2.84 -1.62 0.64; In 4: -1.19 3.15 0.16; O 108: -2.73 0.12 2.03; Zn 39: 2.63 -1.73 -1.33; Zn 43: -0.35 -3.41 -0.96; Zn 26: 1.76 3.20 -0.74; Zn 44: 1.83 -3.14 1.12; O 79: -1.53 2.77 2.19", "about_this_form": ["The perfect film here is a lower form of the cell, to which the search for this defect led.", "This form came from a search for H on metal, which usually isn't the lowest at this charge: in r²SCAN a hydroxyl beside a metal–metal bond is often lower."], "nuclei": [{"nucleus": "²H of atom 156", "is": "an H on metal", "neighbours_(and_how_many_O_each_metal_has)": "Zn at 1.59 Å (3 O), Zn at 1.88 Å (3 O), In at 2.17 Å (5 O); nearest O at 2.43 and 2.53 Å", "C_Q_MHz": {"r²SCAN": -0.048, "LAK": -0.05, "HSE06": -0.05}, "η": {"r²SCAN": 0.91, "LAK": 0.89, "HSE06": 0.83}}, {"nucleus": "¹⁷O of atom 137", "is": "the most changed O within 4 Å", "neighbours_(and_how_many_O_each_metal_has)": "Zn at 1.94 Å (4 O), Zn at 2.03 Å (5 O), In at 2.11 Å (5 O), Zn at 2.11 Å (3 O)", "from_the_defect_Å": 2.76, "in_the_perfect_film": "Zn at 1.96 Å (4 O), Zn at 2.07 Å (5 O), Zn at 2.08 Å (4 O), In at 2.13 Å (6 O)", "moved_from_there_Å": 0.41, "in_the_perfect_film_in_r²SCAN": {"C_Q_MHz": 2.43, "η": 0.67}, "C_Q_MHz": {"r²SCAN": -2.74, "LAK": -2.67, "HSE06": -2.88}, "η": {"r²SCAN": 0.91, "LAK": 0.91, "HSE06": 0.89}}, {"nucleus": "⁶⁷Zn of atom 51", "is": "the nearest metal to an H on metal", "neighbours": "O at 1.93, 2.00 and 2.11 Å; H at 1.59 Å; nearest metal Zn at 2.68 Å", "from_the_defect_Å": 1.59, "in_the_perfect_film": "O at 1.96, 1.98, 2.01 and 2.08 Å; nearest metal In at 2.98 Å", "moved_from_there_Å": 0.45, "in_the_perfect_film_in_r²SCAN": {"C_Q_MHz": -12.6, "η": 0.09}, "C_Q_MHz": {"r²SCAN": 24.7, "LAK": 25.2, "HSE06": 25.5}, "η": {"r²SCAN": 0.93, "LAK": 0.94, "HSE06": 0.98}}], "other_atoms_within_4_Å": {"columns": "the atom (and its neighbours), its distance from the defect in Å, C_Q in MHz in the perfect film in r²SCAN, the same here in r²SCAN, LAK and HSE06, and η here in r²SCAN", "rows": ["Zn 68 (3 O and 1 H, was 4 O) 1.88 21.3 30.2 30.8 30.6 0.21", "In 8 (5 O and 1 H, was 5 O) 2.17 -129 142 141 152 0.36", "O 82 (In2Zn) 2.43 4.65 4.67 4.36 4.91 0.49", "O 88 (In2Zn3, was In2Zn2) 2.53 -2.33 1.71 1.63 1.77 0.77", "O 128 (InZn3) 2.74 4.04 3.28 3.14 3.36 0.13", "O 142 (In2Zn2) 2.75 -2.42 -1.44 -1.36 1.51 0.98", "Zn 30 (4 O) 3.00 20.9 43.9 44.8 44.4 0.45", "O 87 (InZn2, was In2Zn2) 3.21 2.95 4.36 4.09 4.55 0.38", "O 148 (In3Zn, was In4) 3.26 -2.44 2.21 2.07 2.40 0.87", "O 119 (In2Zn2) 3.32 -1.73 -1.90 -1.84 -2.03 0.36", "O 104 (In2Zn2) 3.33 2.27 2.49 2.41 2.61 0.84", "In 4 (6 O) 3.38 -282 -205 -205 -215 0.37", "O 108 (Zn4) 3.41 1.89 3.40 3.24 3.48 0.82", "Zn 39 (4 O) 3.42 17.5 17.8 18.1 18.2 0.83", "Zn 43 (5 O) 3.56 11.6 -10.5 -10.8 -10.9 0.59", "Zn 26 (4 O) 3.72 -19.0 21.9 22.3 22.3 0.87", "Zn 44 (4 O) 3.80 -28.6 -29.7 -30.0 -31.5 0.80", "O 79 (InZn3) 3.85 -1.78 1.53 1.46 1.62 0.40"]}, "run_times": ["r²SCAN ground state, with core levels and field gradients, in VASP, 2 runs (156 to 157 atoms): 519 to 530 s each on 16 vCPUs (AMD EPYC).", "LAK ground state, with core levels and field gradients, in VASP (157 atoms): 458 s on 16 vCPUs (Intel Xeon).", "HSE06 ground state, with core levels and field gradients, in VASP (157 atoms): 3,152 s on 16 vCPUs (AMD EPYC)."]}